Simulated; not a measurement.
{"formula": "CaMg2Cu2Si2", "space_group": "R-3m", "property": "band gap", "method": {"name": "HSE06, without phonons or spin–orbit coupling", "program": "dft", "known_error": "In our tests HSE06 closed several narrow gaps, of up to 0.3 eV, and an optical one of 0.75 eV. A zero can also be false where the real crystal has a lower symmetry."}, "values": {"band_gap_eV": 0.0}, "structure": {"cell": {"a": 4.175, "c": 24.953}, "sites": [["Ca", "3a", 0, 0, 0], ["Mg", "6c", 0, 0, 0.1333], ["Cu", "6c", 0, 0, 0.4189], ["Si", "6c", 0, 0, 0.2505]], "relaxed_in": "r²SCAN", "starting_structure": "a calculated one from the Alexandria database"}, "ground_state": {"method": "r²SCAN", "program": "dft", "energy_above_hull_meV_per_atom": 31, "band_gap_eV": 0.0, "magnetic_order": "none"}, "run_times": {"this_property": ["HSE06 single point with band energies (7 atoms, 196 k-points, bands at 3 k-points): 24 s on 16 vCPUs (AMD EPYC)."]}}